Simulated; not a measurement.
{"material": "Hf0.5Zr0.5O2 with Sc on 12.5% of the cation sites and compensating vacancies on 3.12% of the O sites, as a (111) film at 0% biaxial strain", "series": ["Hf0.5Zr0.5O2 with 2n Sc on cation sites and n anion vacancies, in a cell of 32 formula units, as a (111) film at 0% strain: the number n changes", "Hf0.5Zr0.5O2 with 4 X on cation sites and 2 anion vacancies, in a cell of 32 formula units, as a (111) film at 0% strain: the element X changes", "Fluorite oxides with 4 Sc on cation sites and 2 anion vacancies, in a cell of 32 formula units, as a (111) film at 0% strain: the host changes", "Hf0.5Zr0.5O2 with 4 Sc on cation sites and 2 anion vacancies, in a cell of 32 formula units, as a (111) film: the strain changes"], "method": "Plane-wave PAW DFT in our DFT code, with static nuclei, in a neutral periodic cell of 32 formula units, Hf14Zr14Sc4O62. Structures were searched with the learned potential PET-MAD, which also proposed the steps, and relaxed on r²SCAN+rVV10's forces at the k-point (¼, ¼, ¼). Values in r²SCAN, PBEsol and LDA are each relaxed again in that functional, on its own lattice, and HSE06's are single points on the r²SCAN+rVV10 structures. Energies, gaps and charges are taken on four k-points that include Γ, after a search for lower electronic states, which also tries spin in the main method, and in the others if the gap is narrow. A gap is between the last filled and the first empty level there, a defect's included. The smooth cutoff is centred at 570 eV, or 510 eV in HSE06. The film is a bulk cell with no surfaces, whose plane is held at this strain from the same composition's stress-free polar phase (positive is tensile). It can stretch and shear out of that plane. The polar phase's long axis is a, its polar and spacer layers alternate along b, and its polar axis is c. Space groups are those of the pure oxides. The starting state was tested for a plateau by relaxing its atoms further, towards 0.001 eV/Å, and then its cell if they moved, and any fall of over 0.5 meV per formula unit was kept. The reversed states and any minimum on a route weren't tested so. The cations are in one fixed quasi-random arrangement. Coordinations are Hoppe's effective ones, with their weighted bond lengths. The dopants' and vacancies' sites aren't searched again in the reversed state, so it can differ in energy. Uniform reversal is a climbing elastic band on which the rows of anions along c are held in step, as is the ions' net shift along a and b. The atoms are otherwise free. A barrier is its top over the starting state. That top wasn't tested for a second unstable direction, so a lower way may lie beside it. The polarisation is half the charge that a reversal moves along c, by Berry phases. Those phases, and the images' and the reversed state's energies, are at (¼, ¼, ¼). The steepest slope is the field along c at which the band's own path would run downhill throughout. Nothing is relaxed in a field, so it only estimates the intrinsic coercive field. Real films switch by nuclei and moving walls, at lower fields. The free path holds no atoms, and its barrier depends on the cell's size. It was searched with PET-MAD, on which its way between the saddles rests. The other methods have only the saddle that is highest in the main one.", "known_errors": ["The checks against measurements give mean differences, for r²SCAN+rVV10 unless another method is named. Our marks were set beforehand. A value's is in brackets, and changes between compositions or stresses have to be within 50% of their size, with 80% going the right way.", "The polarisation by the tetragonal route, against spontaneous ones inferred from Y-doped HfO2 films: 12% off on 3 values (mark 20%). This met our marks.", "That polarisation, against √3 times the remanent one of (111) HfO2 films with Ce, Y or Zr: 2.1 times as large on 5 values (mark 20%); the changes are 46% off; 2 of 2 go the right way. This missed our marks. A remanent value counts only the part of a film that is polar and switches.", "The steepest slope of a uniform reversal's energy against its polarisation, on the route where it's least, against the coercive fields along c of (111) HfO2 films with Ce, Y or Zr: 7.7 times as large on 5 values (mark 50%). This missed our marks. Films switch by nuclei and moving walls.", "Barriers have no measured values. Other dopants weren't checked, nor the effects of vacancies or strain.", "VASP's r²SCAN+rVV10 differs by 4% on 22 barriers (of 74 meV per formula unit on average).", "In undoped crystals, on 24 barriers (of 106 meV per formula unit on average), the differences from the RPA are 5% for r²SCAN+rVV10, 7% for r²SCAN, 5% for PBEsol, 9% for LDA and 12% for HSE06.", "The free path is searched twice, the second time harder, and the lower sound one is kept. ", "Our DFT code warns that the Berry phases' mesh is coarse, but 2×2×4 k-points changed 15 polarisations by 0.3% at most.", "Another quasi-random arrangement of the dopants changed 48 uniform barriers by 11% on average, and 37 meV per formula unit at most."], "starting_state": {"r²SCAN+rVV10": {"a_b_c_A": [5.214, 5.048, 5.089], "angles_deg": [89.9, 89.9, 90.0], "volume_per_cation_site_A3": 33.49, "by_element": {"Sc": {"coordination": 6.2, "bond_A": 2.137, "bader_charge_e": 2.12}, "Hf": {"coordination": 6.6, "bond_A": 2.127, "bader_charge_e": 2.73}, "Zr": {"coordination": 6.5, "bond_A": 2.139, "bader_charge_e": 2.68}, "O": {"coordination": 3.4, "bond_A": 2.134, "bader_charge_e": -1.36}}, "mean_anion_shifts_from_fluorite_A": {"tetragonal_along_a": 0.306, "polar_along_c": 0.218, "antipolar_along_c": 0.216}, "mean_stress_in_the_plane_GPa": 0.6}, "gap_eV": {"r²SCAN+rVV10": 4.1, "HSE06": 5.24}}, "uniform_reversal": {"by the tetragonal structure": {"motion": "The threefold oxygens go back through their fluorite sites, and the same layers end polar.", "barrier_meV_per_formula_unit": {"r²SCAN+rVV10": 26.4, "r²SCAN": 27.7, "PBEsol": 24.7, "HSE06": 26.1}, "polarisation_uC_per_cm2": {"r²SCAN+rVV10": 41.6, "r²SCAN": 40.6, "PBEsol": 42.3, "LDA": 41.5}, "steepest_slope_as_a_field_there_and_back_MV_per_cm": {"r²SCAN+rVV10": [6.0, 6.2], "r²SCAN": [6.7, 6.2], "PBEsol": [5.7, 5.8], "LDA": [6.6, 5.0]}, "reversed_state's_energy_meV_per_formula_unit": {"r²SCAN+rVV10": 7.3, "r²SCAN": 7.0, "PBEsol": 6.4, "LDA": 8.9}, "r²SCAN+rVV10": {"tetragonal_minimum": "yes", "polarisation_normal_to_the_film_uC_per_cm2": 24.2, "anions'_mean_travel_against_the_cations_A": 0.457, "effective_charge_of_an_anion_over_that_travel_e": -1.96, "images": {"charge_switched_uC_per_cm2": [0.0, 5.1, 10.8, 16.1, 21.0, 29.1, 36.0, 44.2, 53.1, 61.0, 70.3, 77.5, 83.2], "energy_meV_per_formula_unit": [0.0, 2.4, 9.0, 15.0, 17.0, 12.1, 7.9, 13.7, 22.7, 26.3, 21.1, 12.1, 7.3], "largest_force_left_eV_per_A": 0.07}}, "top": {"r²SCAN+rVV10": {"a_b_c_A": [5.2, 5.064, 5.065], "angles_deg": [90.0, 90.4, 90.0], "volume_per_cation_site_A3": 33.35, "by_element": {"Sc": {"coordination": 6.0, "bond_A": 2.126, "bader_charge_e": 2.12}, "Hf": {"coordination": 6.5, "bond_A": 2.127, "bader_charge_e": 2.73}, "Zr": {"coordination": 6.5, "bond_A": 2.14, "bader_charge_e": 2.69}, "O": {"coordination": 3.3, "bond_A": 2.134, "bader_charge_e": -1.36}}, "mean_anion_shifts_from_fluorite_A": {"tetragonal_along_a": 0.266, "polar_along_c": -0.11, "antipolar_along_c": -0.103}, "mean_stress_in_the_plane_GPa": 0.0}, "gap_eV": {"r²SCAN+rVV10": 4.3, "HSE06": 5.45}}}, "with the layers changing roles": {"motion": "The spacer layers turn polar as the polar ones turn into spacers. Halfway is the Pbcn structure, or the tetragonal one where the antipolar shift vanishes.", "barrier_meV_per_formula_unit": {"r²SCAN+rVV10": 39.3, "r²SCAN": 38.1, "PBEsol": 37.5, "LDA": 38.6, "HSE06": 37.8}, "polarisation_uC_per_cm2": {"r²SCAN+rVV10": 40.8, "r²SCAN": 39.4, "PBEsol": 41.2, "LDA": 40.5}, "steepest_slope_as_a_field_there_and_back_MV_per_cm": {"r²SCAN+rVV10": [7.2, 4.5], "r²SCAN": [6.6, 4.3], "PBEsol": [6.7, 3.7], "LDA": [9.4, 4.0]}, "reversed_state's_energy_meV_per_formula_unit": {"r²SCAN+rVV10": 27.9, "r²SCAN": 26.4, "PBEsol": 28.5, "LDA": 33.9}, "antipolar_shift_near_halfway_A": {"r²SCAN+rVV10": 0.01, "r²SCAN": 0.03, "PBEsol": 0.01, "LDA": 0.0}, "r²SCAN+rVV10": {"polarisation_normal_to_the_film_uC_per_cm2": 23.7, "anions'_mean_travel_against_the_cations_A": 0.448, "effective_charge_of_an_anion_over_that_travel_e": -1.96, "images": {"charge_switched_uC_per_cm2": [0.0, 5.9, 11.7, 16.8, 21.8, 28.2, 36.2, 45.2, 52.5, 58.8, 63.2, 73.8, 81.5], "energy_meV_per_formula_unit": [0.0, 2.5, 8.8, 14.8, 17.5, 16.7, 14.2, 21.4, 32.0, 38.1, 39.3, 33.3, 27.9], "largest_force_left_eV_per_A": 0.07}}, "top": {"r²SCAN+rVV10": {"a_b_c_A": [5.212, 5.064, 5.07], "angles_deg": [89.9, 90.2, 89.8], "volume_per_cation_site_A3": 33.45, "by_element": {"Sc": {"coordination": 5.9, "bond_A": 2.118, "bader_charge_e": 2.12}, "Hf": {"coordination": 6.2, "bond_A": 2.113, "bader_charge_e": 2.73}, "Zr": {"coordination": 6.5, "bond_A": 2.141, "bader_charge_e": 2.69}, "O": {"coordination": 3.3, "bond_A": 2.128, "bader_charge_e": -1.36}}, "mean_anion_shifts_from_fluorite_A": {"tetragonal_along_a": 0.282, "polar_along_c": -0.121, "antipolar_along_c": 0.125}, "mean_stress_in_the_plane_GPa": -0.5}, "gap_eV": {"r²SCAN+rVV10": 4.27, "HSE06": 5.4}}}, "across the cation planes": {"motion": "The threefold oxygens go on through a plane of cations, by the Pbcm structure. That moves charge the opposite way to the other two routes.", "barrier_meV_per_formula_unit": {"r²SCAN+rVV10": 178.4, "r²SCAN": 184.6, "PBEsol": 174.9, "LDA": 180.6, "HSE06": 200.9}, "polarisation_uC_per_cm2": {"r²SCAN+rVV10": 73.0, "r²SCAN": 73.3, "PBEsol": 72.6, "LDA": 75.6}, "steepest_slope_as_a_field_there_and_back_MV_per_cm": {"r²SCAN+rVV10": [19.9, 18.0], "r²SCAN": [20.6, 18.8], "PBEsol": [19.9, 18.1], "LDA": [20.1, 18.1]}, "reversed_state's_energy_meV_per_formula_unit": {"r²SCAN+rVV10": 15.2, "r²SCAN": 14.5, "PBEsol": 14.4, "LDA": 17.6}, "r²SCAN+rVV10": {"polarisation_normal_to_the_film_uC_per_cm2": 42.4, "anions'_mean_travel_against_the_cations_A": 0.781, "effective_charge_of_an_anion_over_that_travel_e": -2.02, "images": {"charge_switched_uC_per_cm2": [0.0, 8.6, 20.4, 35.2, 53.2, 74.2, 93.0, 110.7, 126.0, 137.3, 145.9], "energy_meV_per_formula_unit": [0.0, 6.6, 42.4, 102.1, 155.8, 178.2, 159.9, 108.6, 52.3, 22.5, 15.2], "largest_force_left_eV_per_A": 0.07}}, "top": {"r²SCAN+rVV10": {"a_b_c_A": [5.254, 5.004, 5.031], "angles_deg": [91.1, 90.1, 90.0], "volume_per_cation_site_A3": 33.06, "by_element": {"Sc": {"coordination": 5.6, "bond_A": 2.107, "bader_charge_e": 2.11}, "Hf": {"coordination": 6.1, "bond_A": 2.107, "bader_charge_e": 2.71}, "Zr": {"coordination": 6.1, "bond_A": 2.123, "bader_charge_e": 2.67}, "O": {"coordination": 3.1, "bond_A": 2.104, "bader_charge_e": -1.35}}, "mean_anion_shifts_from_fluorite_A": {"tetragonal_along_a": 0.319, "polar_along_c": 0.612, "antipolar_along_c": 0.614}, "mean_stress_in_the_plane_GPa": 0.1}, "gap_eV": {"r²SCAN+rVV10": 3.67, "HSE06": 4.73}}}}, "easiest_uniform_route": {"r²SCAN+rVV10": "by the tetragonal structure", "r²SCAN": "by the tetragonal structure", "PBEsol": "by the tetragonal structure", "HSE06": "by the tetragonal structure"}, "lowest_free_path_found": {"search": "PET-MAD relaxed 14 paths, towards 3 reversed states. The one that was kept, by its r²SCAN+rVV10 top, began as the route by the tetragonal structure, taken as a moving front. It has 2 high summits in PET-MAD, of which r²SCAN+rVV10 refined 1.", "barrier_meV_per_formula_unit": {"r²SCAN+rVV10": 21.7, "r²SCAN": 23.6, "PBEsol": 19.9, "LDA": 16.4, "HSE06": 21.8}, "r²SCAN+rVV10": {"barrier_eV_per_cell": 0.69, "barrier_over_the_lowest_uniform_one": 0.82, "rows_of_oxygen_at_the_top": {"under a fifth of the way": 0, "on their way": 7, "over four fifths of the way": 1}}, "top": {"r²SCAN+rVV10": {"a_b_c_A": [5.186, 5.068, 5.067], "angles_deg": [89.9, 90.5, 90.1], "volume_per_cation_site_A3": 33.29, "by_element": {"Sc": {"coordination": 6.0, "bond_A": 2.128, "bader_charge_e": 2.12}, "Hf": {"coordination": 6.5, "bond_A": 2.129, "bader_charge_e": 2.73}, "Zr": {"coordination": 6.5, "bond_A": 2.141, "bader_charge_e": 2.69}, "O": {"coordination": 3.4, "bond_A": 2.135, "bader_charge_e": -1.36}}, "mean_anion_shifts_from_fluorite_A": {"tetragonal_along_a": 0.261, "polar_along_c": -0.099, "antipolar_along_c": -0.097}, "mean_stress_in_the_plane_GPa": 0.0}, "gap_eV": {"r²SCAN+rVV10": 4.27, "HSE06": 5.41}}}, "changes": {"from": "Hf0.5Zr0.5O2 with Sc on 12.5% of the cation sites and compensating vacancies on 3.12% of the O sites, stress-free", "the barrier to uniform reversal by the tetragonal structure, in meV per formula unit": {"r²SCAN+rVV10": 1.7, "r²SCAN": 1.4, "PBEsol": 1.9, "LDA": -0.9, "HSE06": 1.9, "methods_agree_on_the_sign": "too close to tell"}, "the barrier to uniform reversal with the layers changing roles, in meV per formula unit": {"r²SCAN+rVV10": 0.8, "r²SCAN": 0.8, "PBEsol": 0.9, "LDA": 0.4, "HSE06": 1.2, "methods_agree_on_the_sign": "too close to tell"}, "the barrier to uniform reversal across the cation planes, in meV per formula unit": {"r²SCAN+rVV10": -0.4, "r²SCAN": -1.2, "PBEsol": -1.0, "LDA": 0.9, "HSE06": -2.2, "methods_agree_on_the_sign": "too close to tell"}, "the barrier on the lowest free path found, in meV per formula unit": {"r²SCAN+rVV10": 0.4, "r²SCAN": 0.8, "PBEsol": 0.6, "LDA": 0.0, "HSE06": 0.8, "methods_agree_on_the_sign": "too close to tell"}, "the polarisation that reverses by the tetragonal structure, in μC/cm²": {"r²SCAN+rVV10": -0.1, "r²SCAN": 0.0, "PBEsol": 0.0, "LDA": -0.1, "methods_agree_on_the_sign": "too close to tell"}, "the polarisation that reverses across the cation planes, in μC/cm²": {"r²SCAN+rVV10": -0.2, "r²SCAN": -0.2, "PBEsol": -0.3, "LDA": -0.4, "methods_agree_on_the_sign": "too close to tell"}}, "r²SCAN+rVV10_structure_at_the_top_by_the_tetragonal_structure": {"cell_A": [[10.401, 0.04, -0.037], [-0.031, 10.128, -0.037], [-0.031, 0.04, 10.129]], "fractional_positions": {"Sc": "0.9799 0.0086 0.0282; 0.2536 0.5160 0.2891; 0.4954 0.5044 0.5121; 0.5074 0.7326 0.7465", "Hf": "0.9869 0.0150 0.5237; 0.0035 0.2515 0.7748; 0.9944 0.5024 0.5189; 0.0130 0.7509 0.2699; 0.2424 0.2506 0.5192; 0.2433 0.7404 0.5256; 0.5106 0.2504 0.2819; 0.4974 0.2558 0.7613; 0.5119 0.5139 0.0044; 0.5062 0.7388 0.2703; 0.7553 0.0015 0.7724; 0.7330 0.2512 0.0241; 0.7372 0.2483 0.5312; 0.7410 0.7596 0.0199", "Zr": "0.0141 0.2492 0.2688; 0.9908 0.5063 0.0310; 0.0126 0.7472 0.7776; 0.2614 0.0054 0.2697; 0.2410 0.9975 0.7495; 0.2349 0.2193 0.0031; 0.2589 0.5029 0.7742; 0.2389 0.7369 0.0297; 0.5050 0.0139 0.0319; 0.5000 0.9972 0.5240; 0.7610 0.0068 0.2789; 0.7578 0.5094 0.2730; 0.7620 0.5134 0.7719; 0.7473 0.7478 0.5239", "O": "0.1384 0.1068 0.1391; 0.1099 0.1153 0.3894; 0.1351 0.1235 0.6359; 0.0995 0.1088 0.8869; 0.1096 0.3576 0.1219; 0.1569 0.3699 0.3874; 0.0862 0.3646 0.6289; 0.1615 0.3490 0.8685; 0.1384 0.6125 0.1542; 0.1082 0.6246 0.4038; 0.1437 0.6183 0.6508; 0.1102 0.6086 0.9002; 0.0842 0.8509 0.1083; 0.1753 0.8554 0.3627; 0.0966 0.8707 0.6211; 0.1845 0.8422 0.8597; 0.3882 0.1582 0.1394; 0.3578 0.1387 0.3931; 0.3891 0.1236 0.6450; 0.3506 0.0806 0.8962; 0.4050 0.3939 0.3619; 0.3431 0.3702 0.6423; 0.3987 0.3724 0.9038; 0.3924 0.6108 0.1428; 0.3606 0.6486 0.3930; 0.3878 0.6177 0.6391; 0.3668 0.6364 0.8914; 0.3444 0.8914 0.1062; 0.4220 0.8993 0.3639; 0.3547 0.8727 0.6358; 0.6384 0.1205 0.1530; 0.6094 0.1201 0.4059; 0.6383 0.1233 0.6584; 0.5895 0.1488 0.9082; 0.5732 0.3669 0.1283; 0.6660 0.3589 0.3734; 0.5882 0.3623 0.6245; 0.6532 0.3864 0.8832; 0.6450 0.6225 0.1362; 0.6105 0.6163 0.3876; 0.6432 0.6195 0.6391; 0.6168 0.6365 0.8873; 0.5906 0.8643 0.1377; 0.6635 0.8658 0.3850; 0.6035 0.8694 0.6388; 0.6346 0.8952 0.8968; 0.8856 0.1471 0.1512; 0.8583 0.1396 0.4048; 0.8870 0.1395 0.6511; 0.8426 0.1391 0.8981; 0.8336 0.4000 0.1147; 0.9173 0.4002 0.3600; 0.8364 0.3991 0.6153; 0.9124 0.3967 0.8701; 0.8920 0.6426 0.1445; 0.8596 0.6402 0.3930; 0.8991 0.6396 0.6439; 0.8614 0.6413 0.8964; 0.8345 0.8991 0.1252; 0.9214 0.8983 0.3699; 0.8433 0.8984 0.6205; 0.9042 0.8898 0.8713"}}, "run_times": ["tighter r²SCAN+rVV10 relaxations of the phases in our DFT code, 6 runs (94 atoms): 48 to 97 s each on 8 vCPUs (AMD EPYC, AMD EPYC 9755, Intel Xeon).", "one route's r²SCAN+rVV10 relaxations and elastic bands in our DFT code, with starts and steps from PET-MAD, 3 runs (94 atoms): 769 to 1,223 s each on 8 vCPUs (AMD EPYC 9755).", "a search for paths with PET-MAD, and its r²SCAN+rVV10 saddles in our DFT code, 2 runs (94 atoms): 665 to 1,649 s each on 16 vCPUs (AMD EPYC 9755, Intel Xeon 6975P-C).", "r²SCAN+rVV10 single points in our DFT code, with a search for lower electronic states and Bader charges (94 atoms): 1,003 s on 8 vCPUs (AMD EPYC).", "the phases, bands and saddle relaxed again in r²SCAN, in our DFT code, with steps from PET-MAD, 2 runs (94 atoms): 79 to 1,772 s each on 8 vCPUs (AMD EPYC, AMD EPYC 9755).", "tighter r²SCAN relaxations of the phases in our DFT code, 2 runs (94 atoms): 43 to 263 s each on 8 vCPUs (AMD EPYC, AMD EPYC 9755).", "r²SCAN single points in our DFT code, with a search for lower electronic states (94 atoms): 511 s on 8 vCPUs (AMD EPYC).", "the phases, bands and saddle relaxed again in PBEsol, in our DFT code, with steps from PET-MAD, 2 runs (94 atoms): 71 to 1,074 s each on 8 vCPUs (AMD EPYC, AMD EPYC 9755).", "tighter PBEsol relaxations of the phases in our DFT code, 2 runs (94 atoms): 38 to 293 s each on 8 vCPUs (AMD EPYC, AMD EPYC 9755).", "PBEsol single points in our DFT code, with a search for lower electronic states (94 atoms): 121 s on 8 vCPUs (AMD EPYC).", "the phases, bands and saddle relaxed again in LDA, in our DFT code, with steps from PET-MAD, 2 runs (94 atoms): 145 to 2,416 s each on 8 vCPUs (AMD EPYC, AMD EPYC 9755).", "tighter LDA relaxations of the phases in our DFT code, 2 runs (94 atoms): 38 to 169 s each on 8 vCPUs (AMD EPYC, AMD EPYC 9755).", "LDA single points in our DFT code, with a search for lower electronic states (94 atoms): 126 s on 8 vCPUs (AMD EPYC).", "HSE06 single points in our DFT code, with a search for lower electronic states, 2 runs (94 atoms): 65 to 73 s each on one H100.", "r²SCAN+rVV10 single points in our DFT code, with a search for lower electronic states and Berry phases (94 atoms): 2,207 s on 8 vCPUs (AMD EPYC 9755).", "r²SCAN single points in our DFT code, with a search for lower electronic states and Berry phases (94 atoms): 2,208 s on 8 vCPUs (AMD EPYC 9755).", "PBEsol single points in our DFT code, with a search for lower electronic states and Berry phases (94 atoms): 728 s on 8 vCPUs (AMD EPYC 9755).", "LDA single points in our DFT code, with a search for lower electronic states and Berry phases (94 atoms): 580 s on 8 vCPUs (AMD EPYC 9755)."]}